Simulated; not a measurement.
{"formula": "VHSeS", "space_group": "R3m", "property": "spin–orbit splittings at the band edges", "method": {"name": "r²SCAN with spin–orbit coupling", "program": "dft", "known_error": "In our tests on 11 semiconductors with no atom heavier than tellurium, r²SCAN's split-off energies were typically 5% under the measured ones (in Carrier and Wei, arXiv:cond-mat/0403409), while its gaps are usually too narrow, and its spin splittings have had only one test against measurement (Sakano et al., arXiv:1205.3005)."}, "notes": ["The bands, and so the gap, were made self-consistent with spin–orbit coupling, with no atom moved.", "Coordinates of k are in the reciprocal axes of the conventional cell."], "caution": "The crystal's structure or ground state is in some doubt; see the notes after the results.", "structure": {"cell": {"a": 3.188, "c": 19.303}, "sites": [["V", "3a", 0, 0, 0], ["H", "3a", 0, 0, 0.3365], ["Se", "3a", 0, 0, 0.7555], ["S", "3a", 0, 0, 0.5875]], "relaxed_in": "r²SCAN+rVV10", "starting_structure": "a calculated one from the Alexandria database"}, "values": {"r²SCAN_gap_without_the_coupling_eV": 0.96, "r²SCAN_gap_with_the_coupling_eV": 0.93, "valence_top_at": "near k = (0.05, 0, 1.5)", "conduction_bottom_at": "near k = (0.2, 0.2, 0)", "valence_spin_splitting_meV": 31, "conduction_spin_splitting_meV": 14}, "ground_state": {"method": "r²SCAN+rVV10", "program": "dft", "energy_above_hull_meV_per_atom": 88, "magnetic_order": "none"}, "notes_on_the_results": {"notes": ["Without the coupling, neither edge is a threefold level that lies clear of the other bands, so no split-off energy is given.", "Spins at the valence edge: the band's two branches lie 31 meV apart. The edge lies 0.114 Å⁻¹ from the zone-boundary point k = (0, 0, 1.5), where time reversal makes them meet, and 22 meV higher than the band there. The mean of the two branches is higher at the edge too, and without the coupling the edge already lies 0.10 Å⁻¹ from that point. So it has been moved by something besides the splitting, and no linear coefficient describes it. Close to that point the band's branches part by 2αk, with α of 0.16 eV Å across [0 0 1] and next to nothing along it, which doesn't count as the edge's.", "Spins at the conduction edge: the band's two branches lie 14 meV apart. The edge is a valley away from the k-points at which time reversal makes them meet, so it has no linear coefficient.", "The remaining notes are on the crystal's structure and ground state.", "At its size, the gap in r²SCAN+rVV10 is typically 20 to 40% too narrow, by our tests, and can be under half the real one."]}, "run_times": {"this_property": ["r²SCAN single point, 2 runs (4 atoms): 7 s (196 k-points) and 8 s (722 k-points) on 4 vCPUs (Intel Xeon).", "r²SCAN single point with band energies, 4 runs (4 atoms, 400 k-points): from 5 s (bands at 15 k-points) to 18 s (bands at 277 k-points) on 4 vCPUs (Intel Xeon), summing to 35 s.", "r²SCAN+SOC single point with band energies (4 atoms, 338 k-points, with a search for the band edges over many further k-points): 21 s on 4 vCPUs (Intel Xeon).", "Together these used 4.7 vCPU-minutes."]}}